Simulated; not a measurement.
{"formula": "Ag4SBr2", "space_group": "P2_1/m", "property": "electric field gradients and quadrupole couplings", "method": {"name": "r²SCAN+rVV10", "program": "dft", "known_error": "In our tests on 74 crystals, 83 quadrupole couplings of various elements lay typically 10% from the measured ones, and within 25% four times in five, though small ones can be far off."}, "notes": ["The gradients are for atoms at rest. Vzz is the tensor's principal value of largest size. A coupling is the size of eQVzz/h, for the isotope's tabulated quadrupole moment Q (Stone, IAEA, INDC(NDS)-0833, 2021). A site's number counts its element's sites in the structure's order.", "The remaining notes are on the crystal's structure and ground state.", "r²SCAN+rVV10 puts Cu's and Ag's filled d levels too high, so such a compound's gap is typically 0.6 to 1.1 eV too narrow, and can close."], "caution": "The crystal's structure or ground state is in some doubt; see the notes after the results.", "structure": {"cell": {"a": 5.768, "b": 6.327, "c": 9.367, "beta": 105.38}, "sites": [["Ag", "2e", -0.0698, 0.25, 0.1376], ["Ag", "2e", 0.4536, 0.25, 0.1941], ["Ag", "4f", 0.195, 0.4844, 0.3972], ["S", "2e", 0.8391, 0.25, 0.3772], ["Br", "2e", 0.1562, 0.25, 0.9356], ["Br", "2e", 0.5137, 0.25, 0.6802]], "relaxed_in": "r²SCAN+rVV10", "starting_structure": "a calculated one from the Alexandria database"}, "values": {"sites": {"Ag1": {"Vzz_1e21_V_per_m2": -11.8, "asymmetry": 0.42}, "Ag2": {"Vzz_1e21_V_per_m2": -13.4, "asymmetry": 0.01}, "Ag3": {"Vzz_1e21_V_per_m2": -9.93, "asymmetry": 0.8}, "S": {"Vzz_1e21_V_per_m2": -8.23, "asymmetry": 0.55, "isotope": "33S", "quadrupole_coupling_size_MHz": 13.8, "highest_NQR_line_MHz": 7.25}, "Br1": {"Vzz_1e21_V_per_m2": 19.3, "asymmetry": 0.5, "Vzz_axis": "at 33° to its shortest bond (to Ag)", "isotope": "79Br", "quadrupole_coupling_size_MHz": 144, "highest_NQR_line_MHz": 75.0}, "Br2": {"Vzz_1e21_V_per_m2": -13.4, "asymmetry": 0.35, "Vzz_axis": "at 90° to its shortest bond (to Ag)", "isotope": "79Br", "quadrupole_coupling_size_MHz": 100, "highest_NQR_line_MHz": 51.1}}}, "ground_state": {"method": "r²SCAN+rVV10", "program": "dft", "energy_above_hull_meV_per_atom": 61, "magnetic_order": "none"}, "notes_on_the_results": {"notes": ["By Löwdin's projections, Br1's p orbital along the axis of Vzz holds 1.73 electrons, and the two across it 1.89 each on average; Br2's p orbital along the axis of Vzz holds 1.91 electrons, and the two across it 1.79 each on average. These counts move charge from anions to cations, so they compare only between sites with like neighbours, and to about 0.03 electron. In our tests an imbalance of under 0.2 electron followed the gradient poorly.", "The remaining notes are on the crystal's structure and ground state.", "The crystal's relaxation moved far from the starting structure."]}, "run_times": {"this_property": ["r²SCAN+rVV10 single point with electric field gradients (14 atoms, 120 k-points): 18 s on 16 vCPUs (Intel Xeon).", "r²SCAN+rVV10 single point (14 atoms, 120 k-points): 26 s on 16 vCPUs (Intel Xeon).", "Together these used 12 vCPU-minutes."]}}